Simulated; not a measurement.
{"conductor": "Mo3Al (A15)", "space_group": "Pm-3n (223)", "shape": "a free-standing (100) film with both faces ending in Al and Mo", "atoms_in_the_bare_cut's_repeat": "Al4Mo11", "nominal_thickness_nm_at_r²SCAN's_lattice": 0.93, "series": ["The (100) films of Mo3Al (A15) with both faces ending in Al and Mo"], "about": "The ballistic conductance counts the channels that are open along the current, with the atoms at rest. It's the most that this perfect periodic structure could pass, with ideal contacts, and isn't a resistivity: a real line conducts far less once it's longer than a mean free path, and roughness can scatter its surface's states most.", "method": "Plane-wave PAW DFT in VASP, in r²SCAN, PBEsol, RPBE and PBEsol+SOC, at 450 eV, with the datasets Al and Mo_pv, about 15 Å of vacuum and no dipole correction. The structure is r²SCAN's, and in PBEsol and RPBE it's scaled evenly to that method's own bulk volume, without being relaxed again. PBEsol+SOC adds spin–orbit coupling to PBEsol's converged potential, without further self-consistency. The self-consistent run, which gives the work function, has a Gaussian smearing of 0.06 eV, and k-points that span 60 Å or more. In its fixed potential we took the bands and their slopes at 471 k-points in r²SCAN, on a mesh that is 3 times as fine near the Fermi level. Our own script then continued each level linearly across its cell of that mesh, found the chemical potential at 300 K, and averaged the number of open channels over the electrons' energies. The bulk's values are calculated likewise, along the same direction. The nominal thickness is that of a layer that holds the conductor's atoms at the bulk's mean volume for an atom. The excess energy is at 0 K, over as much of the bulk crystal as its atoms make, with the rest as Al metal. That is a lower bound, as the conductor may form a richer compound before it can stand beside that element. 1 fΩ m² is 10⁻¹⁵ Ω m², and one quantum is 77.5 µS.", "structure_found_by": "It's a flat cut through the crystal. It keeps r²SCAN's bulk lattice along its plane, in the shortest repeat. PBEsol relaxed all its atoms, both as cut and from a shaken start with no symmetry. The shaken one ended no lower, to within 6 meV, so r²SCAN then relaxed the other. Longer repeats and other packings weren't searched, so it needn't be the lowest form, and a real film might reconstruct or break up. r²SCAN's relaxation has 0.1 eV of smearing, and k-points that span 40 Å or more. With those it also tried a start with parallel moments and one with mixed signs. No moment of 0.1 μB stayed that lowers the cell by 3 meV, so the final runs start with no spin.", "tests": "Our sums gave free electrons' exact conductance within 1% in one, two and three dimensions, but they can miscount at a node or a small gap, usually upwards, unless the mesh there is very fine. Several metals' bulk conductances are within about 1% of those that a second code, our DFT code, gave by another method, and CoSi's and CuAl2's within 3%. A finer mesh moved most tested bulks' by at most about 1%. In seven films, of Cu, Ru, Mo, NiAl, MoP, CoSi and NbAs, a cutoff of 600 eV, 5 Å more vacuum, denser k-points or a finer mesh for the bands moved r²SCAN's conductance by at most 1.1%, its excess energy by 0.4% and its work function by 0.03 eV (0.7%). ", "lab_check": "The conductance hasn't been checked against measurements. The work functions missed our check, on 24 clean faces of ten elements, in films of 1.5 nm or more, against Derry, Kern and Worth's recommended values (as arXiv:1902.07811 quotes them). On average r²SCAN's were 0.28 eV (5.9%) off, PBEsol's 0.20 eV (4.2%) and RPBE's 0.41 eV (8.7%), mostly too low, where our mark was 5%. Their changes between faces were 38 to 43% off, against a mark of 35%, though about 89% had the right sign.", "results": {"r²SCAN": {"ballistic_conductance_along": {"[010]": {"in_quanta_of_2e2_over_h_per_nm_of_width": 7.44, "per_area_of_the_cross_section_per_fOhm_m2": 0.621, "the_bulk's_per_fOhm_m2": 0.575, "over_the_bulk's": 1.08, "quanta_with_the_chemical_potential_shifted_by_eV": {"-0.2": 7.48, "-0.1": 7.96, "+0.1": 6.75, "+0.2": 7.27}, "conductivity_over_the_bulk's_if_all_states_had_one_lifetime": 0.89}, "[001]": {"in_quanta_of_2e2_over_h_per_nm_of_width": 7.44, "per_area_of_the_cross_section_per_fOhm_m2": 0.621, "the_bulk's_per_fOhm_m2": 0.575, "over_the_bulk's": 1.08, "quanta_with_the_chemical_potential_shifted_by_eV": {"-0.2": 7.48, "-0.1": 7.96, "+0.1": 6.75, "+0.2": 7.27}, "conductivity_over_the_bulk's_if_all_states_had_one_lifetime": 0.89}}, "density_of_states_at_the_chemical_potential_per_eV_and_atom_of_the_conductor": 0.71, "the_bulk's_density_of_states": 0.425, "work_function_eV": 4.7, "excess_energy_eV_per_atom": 0.555, "excess_energy_per_nominal_surface_J_m2": 2.72}, "PBEsol": {"lengths_scaled_by": 0.9939, "ballistic_conductance_along": {"[010]": {"in_quanta_of_2e2_over_h_per_nm_of_width": 7.15, "per_area_of_the_cross_section_per_fOhm_m2": 0.6, "the_bulk's_per_fOhm_m2": 0.556, "over_the_bulk's": 1.08, "quanta_with_the_chemical_potential_shifted_by_eV": {"-0.2": 8.02, "-0.1": 8.04, "+0.1": 6.59, "+0.2": 7.33}, "conductivity_over_the_bulk's_if_all_states_had_one_lifetime": 0.809}, "[001]": {"in_quanta_of_2e2_over_h_per_nm_of_width": 7.15, "per_area_of_the_cross_section_per_fOhm_m2": 0.6, "the_bulk's_per_fOhm_m2": 0.556, "over_the_bulk's": 1.08, "quanta_with_the_chemical_potential_shifted_by_eV": {"-0.2": 8.02, "-0.1": 8.04, "+0.1": 6.59, "+0.2": 7.33}, "conductivity_over_the_bulk's_if_all_states_had_one_lifetime": 0.809}}, "density_of_states_at_the_chemical_potential_per_eV_and_atom_of_the_conductor": 0.748, "the_bulk's_density_of_states": 0.406, "work_function_eV": 4.75, "excess_energy_eV_per_atom": 0.569, "excess_energy_per_nominal_surface_J_m2": 2.82}, "RPBE": {"lengths_scaled_by": 1.0081, "ballistic_conductance_along": {"[010]": {"in_quanta_of_2e2_over_h_per_nm_of_width": 7.34, "per_area_of_the_cross_section_per_fOhm_m2": 0.608, "the_bulk's_per_fOhm_m2": 0.564, "over_the_bulk's": 1.08, "quanta_with_the_chemical_potential_shifted_by_eV": {"-0.2": 7.49, "-0.1": 7.92, "+0.1": 6.65, "+0.2": 7.41}, "conductivity_over_the_bulk's_if_all_states_had_one_lifetime": 0.853}, "[001]": {"in_quanta_of_2e2_over_h_per_nm_of_width": 7.34, "per_area_of_the_cross_section_per_fOhm_m2": 0.608, "the_bulk's_per_fOhm_m2": 0.564, "over_the_bulk's": 1.08, "quanta_with_the_chemical_potential_shifted_by_eV": {"-0.2": 7.49, "-0.1": 7.92, "+0.1": 6.65, "+0.2": 7.41}, "conductivity_over_the_bulk's_if_all_states_had_one_lifetime": 0.853}}, "density_of_states_at_the_chemical_potential_per_eV_and_atom_of_the_conductor": 0.795, "the_bulk's_density_of_states": 0.461, "work_function_eV": 4.52, "excess_energy_eV_per_atom": 0.491, "excess_energy_per_nominal_surface_J_m2": 2.37}, "PBEsol+SOC": {"lengths_scaled_by": 0.9939, "ballistic_conductance_along": {"[010]": {"in_quanta_of_2e2_over_h_per_nm_of_width": 6.95, "per_area_of_the_cross_section_per_fOhm_m2": 0.584, "the_bulk's_per_fOhm_m2": 0.554, "over_the_bulk's": 1.05, "quanta_with_the_chemical_potential_shifted_by_eV": {"-0.2": 7.68, "-0.1": 7.79, "+0.1": 6.52, "+0.2": 7.31}, "conductivity_over_the_bulk's_if_all_states_had_one_lifetime": 0.766}, "[001]": {"in_quanta_of_2e2_over_h_per_nm_of_width": 6.95, "per_area_of_the_cross_section_per_fOhm_m2": 0.584, "the_bulk's_per_fOhm_m2": 0.554, "over_the_bulk's": 1.05, "quanta_with_the_chemical_potential_shifted_by_eV": {"-0.2": 7.68, "-0.1": 7.79, "+0.1": 6.52, "+0.2": 7.31}, "conductivity_over_the_bulk's_if_all_states_had_one_lifetime": 0.766}}, "density_of_states_at_the_chemical_potential_per_eV_and_atom_of_the_conductor": 0.745, "the_bulk's_density_of_states": 0.406}}, "agreement_on_the_conductance_per_area": {"[010]": {"range_across_methods_as_percent_of_their_mean": 6, "it_is": "above the bulk's in every method"}, "[001]": {"range_across_methods_as_percent_of_their_mean": 6, "it_is": "above the bulk's in every method"}}, "inside_the_film": {"about": "In r²SCAN.", "layers": 7, "spacings_of_the_top_layers_in_the_bulk_and_here_A": [[1.238, 1.011], [1.238, 1.38], [1.238, 1.219]]}, "structure_in_r²SCAN": {"repeat_A": [[4.9501, 0.0, 0.0], [0.0, 4.9501, 0.0]], "currents'_directions": {"[010]": [1.0, 0.0, 0.0], "[001]": [0.0, 1.0, 0.0]}, "atoms_A": [["Mo", 1.27, 0.0, 7.676], ["Mo", 3.68, 0.0, 7.676], ["Al", 2.475, 2.475, 7.417], ["Mo", 0.0, 2.475, 8.6], ["Mo", 2.475, 3.706, 9.968], ["Mo", 2.475, 1.244, 9.968], ["Al", 0.0, 0.0, 10.006], ["Mo", 0.0, 2.475, 11.2], ["Mo", 1.231, 0.0, 12.432], ["Mo", 3.719, 0.0, 12.432], ["Al", 2.475, 2.475, 12.394], ["Mo", 0.0, 2.475, 13.8], ["Mo", 2.475, 3.746, 14.724], ["Mo", 2.475, 1.205, 14.724], ["Al", 0.0, 0.0, 14.983]]}, "run_times": ["r²SCAN relaxation of a bulk crystal, in VASP, 4 runs (1 to 8 atoms): 12 to 125 s each on 16 vCPUs (AMD EPYC).", "r²SCAN bands of a bulk crystal, in VASP (8 atoms): 304 s on 32 vCPUs (AMD EPYC).", "PBEsol relaxation of a bulk crystal, in VASP, 4 runs (1 to 8 atoms): 6 to 59 s each on 16 vCPUs (AMD EPYC, Intel Xeon).", "PBEsol bands of a bulk crystal, in VASP (8 atoms): 100 s on 32 vCPUs (AMD EPYC).", "RPBE relaxation of a bulk crystal, in VASP, 4 runs (1 to 8 atoms): 6 to 46 s each on 16 vCPUs (AMD EPYC, Intel Xeon).", "RPBE bands of a bulk crystal, in VASP (8 atoms): 127 s on 32 vCPUs (Intel Xeon).", "PBEsol bands with spin–orbit coupling of a bulk crystal, in VASP (8 atoms): 457 s on 32 vCPUs (Intel Xeon).", "PBEsol relaxation of a film, in VASP, 2 runs (15 atoms): 382 to 986 s each on 16 vCPUs (AMD EPYC).", "r²SCAN relaxation of a film, in VASP (15 atoms): 805 s on 16 vCPUs (Intel Xeon).", "r²SCAN single point of a film, in VASP, 2 runs (15 atoms): 817 to 991 s each on 16 vCPUs (AMD EPYC).", "r²SCAN bands of a film, in VASP (15 atoms): 6,795 s on 16 vCPUs (Intel Xeon).", "r²SCAN single point of a bulk crystal, in VASP, 2 runs (1 to 8 atoms): 20 to 299 s each on 16 vCPUs (AMD EPYC).", "PBEsol bands of a film, in VASP (15 atoms): 3,040 s on 16 vCPUs (AMD EPYC).", "PBEsol single point of a bulk crystal, in VASP, 2 runs (1 to 8 atoms): 5 to 150 s each on 16 vCPUs (AMD EPYC, Intel Xeon).", "RPBE bands of a film, in VASP (15 atoms): 2,577 s on 16 vCPUs (AMD EPYC).", "RPBE single point of a bulk crystal, in VASP, 2 runs (1 to 8 atoms): 37 to 211 s each on 16 vCPUs (AMD EPYC).", "PBEsol bands with spin–orbit coupling of a film, in VASP (15 atoms): 12,369 s on 16 vCPUs (AMD EPYC)."]}